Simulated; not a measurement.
{"material": "amorphous SiO₂/largely crystalline HfO₂ with an oxide layer of 75% Dy and 25% Sr", "family": "dipole layers between amorphous silica and largely crystalline hafnia", "design": {"dopant": "Dy", "codopant": "Sr", "share": 25}, "added_cations_1e14_per_cm2": {"Dy": 5.44, "Sr": 1.81}, "method": "Learned potentials made this structure. NEP89 quenched the two films, and PET-MAD relaxed them, and then, with every mass set to 25 u, melted the middle of the stack at 5000 K, held it at 3200 K for 4.5 ps, cooled it to 1400 K in 9 ps and then to 100 K, and relaxed it. r²SCAN in our DFT code at 500 eV (PAW, Γ point, dipole correction) then relaxed it for up to 12 steps, towards 0.12 eV/Å. Atoms tagged 0 stayed where the potentials put them, and those tagged 2 moved as one body. The undoped stacks' and crystalline oxides' values were calculated beforehand in our DFT code, with the same PAW files. A threshold shift is the vacuum step of a blank, which is the same stack with a layer of HfO₂, less this stack's. The learned potential is poor for open 4f shells, so it melted Y in place of Dy, and only the DFT relaxation tells the two apart. There Dy is trivalent, with its 4f electrons held in the core, so their levels are left out of the gap.", "check_against_measurements": "This method missed its check: for six elements, differences between mean shifts were 0.32 V off, where 0.25 was allowed and predicting no change gives 0.44. That supports a large change's direction, and not its size. The other quantities are unchecked. Measured with Dy alone, in other stacks: about −0.25 V from a 1 nm cap, of which an unknown share reached the interface (Van Elshocht et al., Journal of Vacuum Science and Technology B 27, 209, 2009). Measured with Sr alone, in other stacks: the most negative of five caps of unknown dose (Kirsch et al., Applied Physics Letters, 2008), whose shifts were 0.25 to 0.6 V in size (Sivasubramani et al., VLSI Symposium 2007).", "limits": "There is no silicon channel, gate metal or fixed charge, and the layer was put at the interface by hand. The potentials have no explicit long-range electrostatics. PET-MAD's energies favour large dipoles more than r²SCAN's do, so it probably exaggerates differences between layers. The slab's free faces can set its gap. The melt's height is fixed by an assumed volume for each oxide, which the added thickness mostly repeats.", "note": "This is one small glass. Its step scatters from glass to glass by 0.6 to 1.2 V, depending on the layer, so only the mean of many is a prediction. A state's shares are as our DFT code divides it among the atoms, and another division would give other shares.", "caution": "Some of these results are doubtful; see the notes after them.", "zero_of_the_shifts": "The blank only adds HfO₂ to HfO₂, which should shift nothing, yet its vacuum step lies 0.26 ± 0.05 V from that of the stack with no layer, for an unknown cause. So the zero of these shifts is unsure by about that much, and those from the blank were mostly more negative than the measured ones.", "threshold_shift_of_all_cells_V": {"mean": -0.654, "standard_error": 0.077, "cells": 128, "mean_from_the_stack_with_no_layer": -0.39}, "r2SCAN": {"vacuum_step_hafnia_less_silica_eV": -0.213, "slab_gap_eV": 3.927, "highest_filled_state_shares": {"O": 0.96, "Si": 0.0, "Hf": 0.04, "Dy": 0.0, "Sr": 0.0}, "lowest_empty_state_shares": {"O": 0.58, "Si": 0.07, "Hf": 0.26, "Dy": 0.07, "Sr": 0.03}, "threshold_shift_V": -1.209, "largest_force_left_eV_per_angstrom": 0.299, "dopants": {"Dy": {"effective_coordination_number": 5.4, "oxygen_bond_angstrom": 2.279, "share_of_its_oxygens_on_Si": 0.32, "share_of_its_oxygens_on_Hf": 0.75}, "Sr": {"effective_coordination_number": 5.9, "oxygen_bond_angstrom": 2.548, "share_of_its_oxygens_on_Si": 0.69, "share_of_its_oxygens_on_Hf": 0.31}}, "Si_O_Si_bridges": 42, "oxygens_on_one_Si": 12, "O_O_bonds": 0}, "structure_from_the_learned_potentials": {"cell_angstrom": [10.5, 10.5, 29.0], "elements": "O O Si O O O O O O Si Si O Si Si Si O O O Si O O O Si O O O Si Si O O Si O O O Si O Si O O Si O O O O O Si O Si O Si Si O O Si Si Si O O O O O Si O O O O Si Si O O O O Hf Hf O Hf O O Hf O Hf O O Hf Hf O Hf O Hf O O O O O O Hf O O O O O Hf O Hf O O Hf Hf O O Hf O O O O O O O O O Hf O O O O Hf O O Hf Hf Hf O O Hf O Hf Hf O O O O O Hf O O O Dy O O O Sr O Sr O O O Dy Dy O O Dy Dy Dy", "tags": "1000010001111101010001000001111010010001110111011001110010010001001010101112121211112221212222111111221111212121222121221211221211112222222211221111111111111111111", "positions_angstrom": [[5.123, 4.406, 10.23], [2.27, 1.735, 8.459], [4.449, 5.534, 6.261], [8.019, 7.15, 5.269], [8.524, 3.012, 6.493], [0.858, 4.314, 10.426], [5.318, 6.712, 5.52], [0.569, 9.319, 8.709], [6.514, 10.289, 7.759], [3.167, 0.834, 9.593], [7.915, 1.009, 14.47], [5.978, 8.397, 9.923], [10.271, 1.76, 12.551], [3.019, 10.334, 12.467], [6.81, 8.898, 8.576], [8.775, 5.744, 13.562], [5.598, 1.404, 5.896], [8.342, 9.069, 9.223], [6.651, 0.181, 6.161], [6.735, 7.722, 7.467], [9.37, 0.597, 7.912], [5.596, 9.422, 14.975], [8.494, 4.187, 7.606], [1.124, 5.967, 8.384], [9.398, 8.479, 6.96], [2.342, 7.92, 7.238], [1.857, 1.486, 6.871], [9.881, 3.677, 10.248], [4.678, 10.471, 12.557], [8.35, 0.022, 15.676], [7.982, 5.338, 12.172], [7.057, 4.287, 8.306], [1.06, 2.722, 12.994], [2.818, 5.676, 6.167], [5.484, 4.293, 8.651], [1.55, 5.228, 13.901], [4.62, 2.615, 6.394], [8.17, 0.663, 5.724], [8.886, 5.684, 7.19], [6.089, 7.521, 11.301], [2.414, 0.472, 11.084], [7.423, 6.629, 11.345], [1.88, 10.378, 6.639], [4.83, 6.538, 11.672], [9.783, 2.283, 11.08], [1.26, 5.832, 9.967], [4.791, 5.529, 7.857], [2.191, 3.921, 13.253], [6.166, 8.371, 12.673], [1.972, 9.331, 7.873], [1.638, 6.504, 6.918], [8.822, 4.629, 10.992], [2.451, 8.821, 12.621], [4.0, 5.3, 11.049], [9.27, 1.555, 6.589], [6.573, 7.714, 5.847], [0.407, 6.927, 10.709], [0.367, 1.914, 6.312], [4.869, 4.063, 5.662], [7.16, 0.245, 13.22], [4.868, 2.918, 7.995], [9.285, 6.987, 6.307], [3.149, 9.836, 8.865], [6.89, 4.303, 12.787], [9.59, 3.572, 8.634], [6.321, 9.27, 5.374], [5.868, 9.755, 13.434], [9.541, 9.507, 8.216], [4.531, 1.434, 10.073], [3.066, 2.214, 6.074], [2.863, 5.966, 10.183], [0.346, 6.641, 5.916], [3.623, 4.202, 18.999], [0.109, 4.001, 17.759], [9.885, 1.696, 17.818], [3.144, 0.9, 22.194], [1.302, 5.621, 17.608], [8.394, 9.992, 21.715], [5.063, 7.33, 19.332], [6.643, 7.587, 23.728], [2.047, 1.755, 15.374], [9.126, 4.026, 19.143], [10.032, 7.513, 19.92], [6.77, 9.234, 16.773], [10.144, 6.148, 22.205], [3.14, 4.774, 23.679], [8.397, 3.483, 23.302], [6.818, 2.074, 15.0], [4.895, 8.735, 23.299], [5.726, 0.25, 17.56], [1.395, 7.264, 21.913], [4.892, 2.019, 21.908], [4.894, 7.266, 21.91], [3.142, 10.024, 23.662], [0.058, 8.211, 16.421], [8.379, 2.137, 19.311], [0.766, 0.205, 15.648], [0.96, 3.399, 16.034], [0.05, 7.961, 13.81], [8.405, 9.277, 18.118], [10.142, 7.586, 23.728], [3.144, 6.147, 22.205], [3.092, 0.783, 20.109], [1.309, 1.208, 19.373], [3.712, 8.825, 19.146], [1.626, 3.156, 18.894], [6.643, 6.15, 22.202], [4.969, 0.152, 19.442], [10.148, 2.334, 23.722], [7.192, 2.886, 17.915], [8.394, 8.738, 23.3], [7.742, 7.759, 15.548], [8.399, 4.742, 21.722], [1.398, 2.018, 21.903], [1.389, 9.99, 21.715], [6.763, 1.081, 20.09], [6.646, 10.03, 23.671], [10.008, 1.047, 20.179], [4.899, 9.991, 21.716], [10.149, 4.776, 23.68], [10.03, 10.142, 17.081], [3.144, 2.33, 23.728], [6.245, 9.015, 19.73], [3.17, 6.266, 19.974], [4.889, 4.74, 21.723], [4.893, 3.483, 23.304], [9.221, 5.2, 16.413], [6.644, 4.777, 23.673], [2.3, 5.166, 15.891], [8.23, 8.391, 20.005], [9.447, 6.982, 15.216], [4.579, 2.528, 18.934], [8.392, 7.267, 21.911], [10.146, 0.899, 22.195], [6.644, 2.337, 23.724], [1.394, 8.734, 23.3], [6.644, 0.901, 22.197], [3.146, 7.584, 23.731], [10.143, 10.028, 23.67], [8.395, 2.018, 21.909], [1.018, 9.936, 18.447], [7.09, 6.686, 19.909], [1.397, 3.483, 23.301], [1.394, 4.739, 21.72], [10.446, 0.2, 12.493], [3.67, 4.245, 16.993], [7.948, 4.005, 14.848], [2.977, 7.011, 15.545], [5.787, 7.623, 17.417], [3.34, 4.204, 12.072], [5.405, 6.75, 15.094], [6.391, 4.733, 16.03], [5.487, 2.377, 11.954], [5.265, 5.312, 18.799], [3.323, 1.355, 16.661], [9.089, 2.004, 13.772], [0.386, 8.692, 11.83], [5.275, 2.464, 16.81], [2.623, 0.481, 13.882], [3.154, 3.327, 14.443], [1.62, 7.827, 19.349], [1.76, 8.783, 14.892], [7.308, 5.106, 18.061]]}, "structure_after_r2SCAN": {"cell_angstrom": [10.5, 10.5, 29.0], "elements": "O O Si O O O O O O Si Si O Si Si Si O O O Si O O O Si O O O Si Si O O Si O O O Si O Si O O Si O O O O O Si O Si O Si Si O O Si Si Si O O O O O Si O O O O Si Si O O O O Hf Hf O Hf O O Hf O Hf O O Hf Hf O Hf O Hf O O O O O O Hf O O O O O Hf O Hf O O Hf Hf O O Hf O O O O O O O O O Hf O O O O Hf O O Hf Hf Hf O O Hf O Hf Hf O O O O O Hf O O O Dy O O O Sr O Sr O O O Dy Dy O O Dy Dy Dy", "tags": "1000010001111101010001000001111010010001110111011001110010010001001010101112121211112221212222111111221111212121222121221211221211112222222211221111111111111111111", "positions_angstrom": [[5.19, 4.439, 10.217], [2.27, 1.735, 8.459], [4.449, 5.534, 6.261], [8.019, 7.15, 5.269], [8.524, 3.012, 6.493], [0.92, 4.322, 10.396], [5.318, 6.712, 5.52], [0.569, 9.319, 8.709], [6.514, 10.289, 7.759], [3.186, 0.857, 9.573], [7.703, 1.246, 14.208], [5.896, 8.443, 9.858], [10.216, 1.858, 12.485], [2.922, 10.531, 12.438], [6.81, 8.898, 8.576], [8.688, 5.956, 13.447], [5.598, 1.404, 5.896], [8.339, 9.069, 9.222], [6.651, 0.181, 6.161], [6.735, 7.722, 7.467], [9.37, 0.597, 7.912], [5.436, 9.626, 14.758], [8.494, 4.187, 7.606], [1.124, 5.967, 8.384], [9.398, 8.479, 6.96], [2.342, 7.92, 7.238], [1.857, 1.486, 6.871], [9.914, 3.764, 10.219], [4.573, 10.6, 12.398], [8.035, 0.324, 15.469], [7.997, 5.481, 12.038], [7.057, 4.287, 8.306], [1.025, 2.81, 12.96], [2.818, 5.676, 6.167], [5.484, 4.293, 8.651], [1.824, 5.355, 13.599], [4.62, 2.615, 6.394], [8.17, 0.663, 5.724], [8.886, 5.684, 7.19], [6.042, 7.577, 11.228], [2.371, 0.687, 11.042], [7.409, 6.75, 11.193], [1.88, 10.378, 6.639], [4.844, 6.546, 11.686], [9.735, 2.384, 11.027], [1.315, 5.847, 9.964], [4.791, 5.529, 7.857], [2.304, 3.904, 13.155], [6.105, 8.488, 12.551], [1.972, 9.331, 7.873], [1.638, 6.504, 6.918], [8.922, 4.822, 10.899], [2.344, 9.015, 12.519], [4.051, 5.29, 11.038], [9.27, 1.555, 6.589], [6.573, 7.714, 5.847], [0.483, 6.955, 10.69], [0.367, 1.914, 6.312], [4.869, 4.063, 5.662], [7.06, 0.393, 12.956], [4.868, 2.918, 7.995], [9.285, 6.987, 6.307], [3.149, 9.836, 8.865], [6.926, 4.411, 12.591], [9.59, 3.572, 8.634], [6.321, 9.27, 5.374], [5.776, 9.908, 13.24], [9.541, 9.507, 8.216], [4.593, 1.394, 9.984], [3.066, 2.214, 6.074], [2.92, 5.952, 10.164], [0.346, 6.641, 5.916], [3.477, 4.551, 18.778], [-0.112, 4.384, 17.472], [9.75, 2.145, 17.307], [2.9, 1.339, 21.705], [0.982, 6.104, 17.235], [8.15, 10.431, 21.226], [4.755, 7.707, 18.87], [6.399, 8.026, 23.24], [1.668, 2.027, 15.267], [8.846, 4.374, 18.777], [9.718, 7.826, 19.416], [6.459, 9.552, 16.637], [9.9, 6.587, 21.716], [2.896, 5.212, 23.19], [8.153, 3.922, 22.813], [6.564, 2.334, 14.559], [4.651, 9.174, 22.81], [5.319, 0.706, 16.991], [1.151, 7.703, 21.424], [4.648, 2.457, 21.42], [4.65, 7.705, 21.422], [2.898, 10.463, 23.173], [-0.097, 8.538, 16.252], [8.178, 2.48, 18.859], [0.378, 0.51, 15.184], [0.757, 3.836, 15.694], [-0.055, 8.113, 13.654], [8.215, 9.729, 17.791], [9.898, 8.025, 23.239], [2.9, 6.586, 21.716], [2.883, 1.224, 19.659], [1.209, 1.625, 18.762], [3.428, 9.208, 18.613], [1.426, 3.696, 18.608], [6.399, 6.589, 21.713], [4.693, 0.624, 18.91], [9.904, 2.772, 23.233], [7.072, 3.238, 17.316], [8.15, 9.176, 22.811], [7.583, 8.079, 15.43], [8.155, 5.181, 21.233], [1.154, 2.456, 21.414], [1.145, 10.428, 21.226], [6.533, 1.468, 19.588], [6.402, 10.468, 23.182], [9.824, 1.509, 19.654], [4.655, 10.429, 21.227], [9.905, 5.215, 23.191], [9.779, 10.508, 16.752], [2.9, 2.769, 23.24], [6.009, 9.459, 18.902], [2.924, 6.635, 19.478], [4.645, 5.179, 21.234], [4.649, 3.922, 22.815], [8.967, 5.538, 16.208], [6.4, 5.215, 23.184], [2.119, 5.556, 15.662], [7.996, 8.812, 19.595], [9.258, 7.288, 15.081], [4.453, 2.867, 18.497], [8.148, 7.706, 21.422], [9.902, 1.337, 21.706], [6.4, 2.775, 23.236], [1.15, 9.172, 22.811], [6.4, 1.34, 21.708], [2.902, 8.023, 23.242], [9.899, 10.466, 23.181], [8.151, 2.456, 21.42], [0.723, 10.256, 18.096], [6.787, 7.16, 19.499], [1.153, 3.921, 22.812], [1.15, 5.177, 21.231], [10.426, 0.307, 12.384], [3.441, 4.628, 16.746], [7.811, 4.208, 14.707], [2.795, 7.385, 15.374], [5.486, 7.821, 16.982], [3.466, 4.096, 11.984], [5.205, 7.049, 14.719], [6.126, 5.022, 15.651], [5.623, 2.41, 11.826], [5.082, 5.634, 18.473], [2.396, 1.648, 16.971], [8.976, 2.161, 13.608], [0.328, 8.79, 11.691], [5.063, 2.939, 16.378], [2.579, 0.62, 13.906], [3.163, 3.232, 14.376], [1.275, 8.114, 18.631], [1.577, 9.096, 14.727], [7.081, 5.504, 17.693]]}, "notes_on_the_results": {"known_limit": "Where our DFT code holds a lanthanide's 4f shell in the core, it uses pslibrary's PAW files with an added f projector. That projector was set by agreement with VASP, so a repeat in VASP isn't wholly independent. "}, "run_times": ["melt and quench of 2 cells with the learned potential PET-MAD, 64 runs (163 atoms): 3,008 to 5,317 s each on 4 vCPUs (AMD EPYC, Intel Xeon).", "r²SCAN relaxation in our DFT code, 128 runs (163 atoms): 132 to 800 s each on 16 vCPUs (AMD EPYC, Intel Xeon).", "HSE06 single point in our DFT code, 4 runs (163 atoms): 485 to 1,202 s each on 16 vCPUs (AMD EPYC, Intel Xeon)."]}